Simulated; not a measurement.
{"property": "capture of carriers at a defect's level", "host": "wurtzite GaN", "formula": "GaN", "space_group": "P6_3mc", "defect": "Be on a site of Ga next to Cd on a site of Ga", "symbol": "Be_Ga–Cd_Ga", "level": "(-1/-2)", "series": ["Capture at the levels of Be_Ga–Cd_Ga in wurtzite GaN", "Capture at the (-1/-2) level of Be_Ga in wurtzite GaN, alone and with a neighbouring defect", "Capture at the (-1/-2) level of Cd_Ga in wurtzite GaN, alone and with a neighbouring defect"], "method": "Every value is calculated by DFT, and not measured, in our plane-wave PAW DFT code. Each is under its method's name: the screened hybrid HSE06; DD-r²SCAN, which is r²SCAN with a share of 1/ε∞ = 0.184 of unscreened exact exchange; the middle-range hybrid HISS; or plain r²SCAN, whose gap is too narrow. The cell has 156 sites, on r²SCAN's lattice, with one mean-value k-point and smooth cutoffs centred on 480 eV (HSE06 and HISS) and 510 eV (DD-r²SCAN and r²SCAN). Each charge's start came from a search of many sites, shapes and spins in r²SCAN and HSE06, on an earlier build. HSE06 relaxed those starts. To find two states that a downhill path joins, one charge's structure is then given the other charge and relaxed. Each method relaxed both states at those spins, and followed each along the line through the minima, with closed shells kept unpolarised. Lower electronic states were searched for at both minima's structures, and not at the other points. The points take a looser SCF tolerance than the default, which moved a test's energy by under 0.2 meV. Where the carrier leaves its orbital on the defect, the difference of the two curves is extended as a straight line. Levels have Kumagai and Oba's correction (Phys. Rev. B 89, 195205), and count from that method's own band edges. The ions beyond the cell are added, as a second vibration that a point charge displaces, to the relaxation energies, Huang–Rhys factors, light, barriers and cross-sections. Cross-sections follow Alkauskas, Yan and Van de Walle (Phys. Rev. B 90, 075202), on each method's anharmonic curves. All take HSE06's electron–phonon coupling with the bands within 26 meV of the edge, uncorrected for the cell's charge, and a point charge's Sommerfeld factor at HSE06's harmonic mean mass. That analysis is by our own code. There is no spin–orbit coupling, dispersion term, vibrational entropy or narrowing of the gap by vibrations.", "lab_check": {"result": "This kind missed most of the marks that were set before it was compared with measurements. Only its levels passed. The figures are HSE06's, mostly for Si, Ge and GaN, and no gate oxide or silicon nitride was checked.", "levels": "Passed in HSE06 and DD-r²SCAN, and missed in the other two. 55 of 57 were found, and missed by 0.13 eV on average (10% of the gap), and by up to 0.67. DD-r²SCAN's missed by 0.13, HISS's by 0.18 and r²SCAN's by 0.28. Differences within a host missed by 0.14 eV, which is 90% of their mean size, though those over 0.2 eV had the right sign in 93% of pairs. The only three in oxides (Ga₂O₃ and ZnO) were all about 0.4 eV too shallow (34 to 71% of their depth). HSE06's gaps of GaN and AlN are 8% too narrow, and the other hybrids' 5 to 16% too wide. Oxides' gaps may be further off.", "relaxation_energies": "Missed. 20 were too large by 0.17 eV on average (53% of the measured mean), as an offset and not a factor, and the other hybrids' were larger still. In GaN about 0.07 eV of that comes from how the measured ones are defined. Changes within a host were good to 28%, and those over 0.1 eV had the right sign in 96% of pairs. Ten phonon energies were 37% too low, largely as they leave out the ions beyond the cell.", "light": "Missed. All 16 energies were too low, by 0.45 eV on average (17%; DD-r²SCAN's missed by 12% and HISS's by 11%) and by up to 1.3 in ZnO, though changes over 0.2 eV within a host all had the right sign. Ten widths in GaN were within 11% on average, but their order was unreliable.", "cross_sections": "Missed badly. 30 of 44 got a value. The 16 that release under three times their relaxation energy were off by a median factor of 10, and by up to 10⁵. The other 14 were off by a median factor of about 6,000, and by up to 10¹⁰ or more, nearly all too low, as were all 7 at attractive centres.", "barriers": "Missed. The cross-sections' own had a value for only 11, which missed by 0.02 eV on average, or as much as their size. Of the 16 classical barriers on the curves, 8 were under 0.1 eV, and the rest were 0.12 to 2.3 eV. So a high barrier or a small cross-section here doesn't show that the real capture is slow."}, "known_error": "A random sample, of 69 levels of 25 defects, was repeated in HSE06 in a cell about twice as large, at one k-point. In gaps over 2 eV the levels moved by 0.3% of the gap on average, the relaxation energies by 1.5% of their mean and the barriers by 5% of theirs. In narrower gaps those were 1.3%, 7% and 27%, the last mostly in a few cases. Cross-sections typically moved under twofold, but at worst by over 10⁵ (in Ge). By the later, fuller set of those repeats, about one in nine distances between the minima, and one in seven Huang–Rhys factors, moved by 10% or more. Searching 26 crossings in all coordinates changed their barriers by about 20% of their mean, and lowered 5 by over 0.1 eV. In a small cell, VASP's HSE06 repeated 172 sums of the two relaxation energies to 0.3% of their mean in the wider gaps, and to 0.5% in the narrower. In one more it ended in another electronic state, and was 55% higher. A barrier that rests on an extended curve is rough. Searching 61 defects again, with three times the random moves, found a lower state at 7 of their 183 stable charges (4%).", "definitions": "Q is the mass-weighted distance along the straight line from the higher charge's minimum (x = 0) to the lower's (x = 1). A charge's relaxation energy is its energy at the other's structure above its own minimum. Its phonon energy is from the cell's curvature along Q about that minimum, and its Huang–Rhys factor counts the phonons in its relaxation. A barrier on the curves is the least classical energy at which the two states meet, with the carrier at its band's edge. Tunnelling or a crossing off the line can make a real activation energy far lower, and a repulsive centre's field adds to it. Marcus's is (released − λ)²/4λ, for the mean relaxation energy λ, where the two are within twofold. A capture is inverted if it releases more than the final charge's relaxation energy. Light's energies are vertical ones, between the level and that band's edge. They're given where they lie in the gap and both charges keep the carrier on the defect, and don't show that it glows. A width is at half height, for a Gaussian. It takes one vibration along the line for all those in the cell, and so is narrower than they would give wherever soft and stiff ones both take part. A cross-section is for direct capture by many phonons alone, into one final structure, and is the coefficient over √(3kT/m), with the density-of-states mass. It leaves out capture through excited or hydrogen-like states, other vibrations, Auger capture and light, so a real one can be far larger. The carrier is taken to be in its band, though many oxides trap holes by themselves. A host's atom between the sites, with an empty site beside it, has sometimes just swung aside by about 1 Å, with its bonds whole. A small v is a vacancy.", "notes_with_values_in_HSE06_unless_they_name_another_method": ["Some of these results are doubtful; see the notes after them."], "band_gap_eV": {"HSE06": 3.21, "DD-r²SCAN": 3.69, "HISS": 4.06, "r²SCAN": 2.36}, "level_above_valence_band_eV": {"HSE06": 1.18, "DD-r²SCAN": 1.45, "HISS": 1.53, "r²SCAN": 0.8}, "distance_between_the_minima_u½Å": {"HSE06": 1.45, "DD-r²SCAN": 1.55, "HISS": 1.78, "r²SCAN": 1.05}, "longest_move_of_an_atom_Å": {"HSE06": 0.1, "DD-r²SCAN": 0.1, "HISS": 0.12, "r²SCAN": 0.08}, "part_of_each_relaxation_energy_from_ions_beyond_the_cell_eV": 0.14, "states": [{"charge": -1, "net_spin_μB": 1, "structure_in_HSE06": "One Be lies on a 4-fold site of Ga, with 4 N at 1.79 to 1.82 Å. One Cd lies on a 4-fold site of Ga, with 4 N at 2.14 to 2.30 Å. Those two atoms are 3.24 Å apart.", "relaxation_energy_eV": {"HSE06": 0.44, "DD-r²SCAN": 0.49, "HISS": 0.61, "r²SCAN": 0.28}, "phonon_energy_meV": {"HSE06": 35, "DD-r²SCAN": 35, "HISS": 35, "r²SCAN": 34}, "Huang_Rhys_factor": {"HSE06": 10.0, "DD-r²SCAN": 11.0, "HISS": 15.0, "r²SCAN": 5.7}}, {"charge": -2, "net_spin_μB": 0, "structure_in_HSE06": "One Be lies on a 4-fold site of Ga, with 4 N at 1.72 to 1.87 Å. One Cd lies on a 4-fold site of Ga, with 4 N at 2.16 to 2.21 Å. Those two atoms are 3.14 Å apart.", "relaxation_energy_eV": {"HSE06": 0.55, "DD-r²SCAN": 0.6, "HISS": 0.72, "r²SCAN": 0.37}, "phonon_energy_meV": {"HSE06": 42, "DD-r²SCAN": 41, "HISS": 41, "r²SCAN": 42}, "Huang_Rhys_factor": {"HSE06": 11.0, "DD-r²SCAN": 13.0, "HISS": 16.0, "r²SCAN": 7.0}}], "electron_capture": {"reaction": "Be_Ga–Cd_Ga(-1) + e⁻ → Be_Ga–Cd_Ga(-2)", "centre": "repulsive", "energy_released_eV": {"HSE06": 2.03, "DD-r²SCAN": 2.24, "HISS": 2.53, "r²SCAN": 1.57}, "Marcus's_barrier_eV": {"HSE06": 1.19, "DD-r²SCAN": 1.33, "HISS": 1.3, "r²SCAN": 1.17}, "emitted_light_eV": {"HSE06": 1.48, "DD-r²SCAN": 1.64, "HISS": 1.81, "r²SCAN": 1.19}, "its_width_at_0_K_eV": {"HSE06": 0.41, "DD-r²SCAN": 0.42, "HISS": 0.45, "r²SCAN": 0.37}, "absorbed_light_that_frees_the_carrier_eV": {"HSE06": 2.47, "DD-r²SCAN": 2.73, "HISS": 3.14, "r²SCAN": 1.85}, "doubts_on_the_cross_section": "In HSE06 the capture releases over three times its relaxation energy, where one vibration gives far too little, and other routes usually take over.", "direct_multiphonon_cross_section_at_300_K_cm²": {"HSE06": "under 1e-24", "DD-r²SCAN": "under 1e-24", "HISS": "under 1e-24", "r²SCAN": 1.6e-24}, "in_HSE06": {"coupling_eV_per_u½Å": 0.0025, "coupling_taken_at": "Be_Ga–Cd_Ga(-2)", "Sommerfeld_factor_at_300_K": 0.034}}, "hole_capture": {"reaction": "Be_Ga–Cd_Ga(-2) + h⁺ → Be_Ga–Cd_Ga(-1)", "centre": "attractive", "energy_released_eV": {"HSE06": 1.18, "DD-r²SCAN": 1.45, "HISS": 1.53, "r²SCAN": 0.8}, "barrier_rests_on_an_extended_curve_in": "HSE06, DD-r²SCAN, HISS and r²SCAN", "barrier_on_the_curves_eV": {"HISS": "0.4 to 0.6, by where the extension begins"}, "Marcus's_barrier_eV": {"HSE06": 0.24, "DD-r²SCAN": 0.38, "HISS": 0.28, "r²SCAN": 0.17}, "emitted_light_eV": {"HSE06": 0.74, "DD-r²SCAN": 0.96, "HISS": 0.92, "r²SCAN": 0.51}, "its_width_at_0_K_eV": {"HSE06": 0.34, "DD-r²SCAN": 0.35, "HISS": 0.39, "r²SCAN": 0.3}, "absorbed_light_that_frees_the_carrier_eV": {"HSE06": 1.73, "DD-r²SCAN": 2.05, "HISS": 2.25, "r²SCAN": 1.17}, "doubts_on_the_cross_section": "An attractive centre often captures much faster through its hydrogen-like states.", "direct_multiphonon_cross_section_at_300_K_cm²": {"HSE06": 1.5e-15, "DD-r²SCAN": 5.5e-17, "r²SCAN": 1.1e-14}, "its_range_among_the_hybrids_in_decades": 1.4, "in_HSE06": {"coupling_eV_per_u½Å": 0.083, "coupling_taken_at": "Be_Ga–Cd_Ga(-1)", "Sommerfeld_factor_at_300_K": 23.0, "coefficient_at_300_K_cm³_per_s": 1.6e-08, "cross_section_cm²": {"150 K": 1.6e-15, "450 K": 2.4e-15}, "its_activation_energy_near_300_K_eV": 0.02}}, "agreement_between_methods": {"the_level_lies": {"in the gap's lower half": "HSE06, DD-r²SCAN, HISS and r²SCAN"}, "the_lower_barrier_on_the_curves_is": {"the hole's": "HSE06, DD-r²SCAN and r²SCAN"}, "the_electron's_capture_is": {"inverted": "HSE06, DD-r²SCAN, HISS and r²SCAN"}, "the_hole's_capture_is": {"inverted": "HSE06, DD-r²SCAN, HISS and r²SCAN"}, "range_of_λ_among_the_hybrids_as_percent_of_its_mean": 30}, "atoms_in_HSE06": {"orbital_that_takes_the_carrier": "By Löwdin's projections at x = 0.5 and one k-point, which can make like atoms differ, it has 52% on N1 (mostly p), 7% on N4 (mostly p) and 6% on Cd1 (mostly d), and 4% on the half of the atoms that is furthest from the defect.", "bonds_and_near_distances_that_change_most_Å_from_-1_to_-2": ["N1–Cd1 2.297 → 2.163", "Ga2–N1 1.961 → 1.895", "N1–Ga1 1.950 → 1.886", "N1–Be1 1.788 → 1.725", "N2–Be1 1.809 → 1.866", "N3–Be1 1.816 → 1.870"], "columns": "atom | place at x = 0, in Å from the defect's middle | move to x = 1, in Å | moments at x = 0 and 1, in μB | Bader charges likewise", "nearest_atoms": ["Be1 | -0.81 -1.41 0.01 | -0.05 0.07 -0.05 | 0.01 0.00 | 1.72 1.72", "Cd1 | 0.81 1.41 -0.01 | -0.07 -0.05 -0.02 | 0.07 0.00 | 1.03 1.00", "N1 | -1.03 0.22 -0.70 | 0.03 0.03 0.01 | 0.57 0.00 | -1.42 -1.78", "N2 | 0.69 -2.21 -0.62 | 0.00 0.00 -0.01 | 0.00 0.00 | -1.80 -1.79", "N3 | -0.81 -1.34 1.82 | -0.01 0.01 0.00 | 0.00 0.00 | -1.80 -1.78", "N4 | -2.31 -2.21 -0.63 | -0.02 -0.04 0.00 | 0.07 0.00 | -1.76 -1.79", "N5 | 2.54 0.39 -0.74 | 0.02 0.01 0.01 | 0.04 0.00 | -1.64 -1.66", "N6 | 0.77 1.41 2.14 | 0.02 0.01 0.02 | 0.03 0.00 | -1.64 -1.67", "N7 | 0.77 3.44 -0.74 | 0.02 0.01 0.01 | 0.03 0.00 | -1.64 -1.66", "Ga1 | -2.42 1.39 -0.01 | 0.04 -0.05 -0.03 | 0.02 0.00 | 1.67 1.67", "Ga2 | -0.82 0.46 -2.64 | -0.01 -0.01 0.07 | 0.02 0.00 | 1.67 1.67"]}, "curves_in_HSE06": {"columns": "x | Q in u½Å | the cell's energy in eV above its own minimum, of Be_Ga–Cd_Ga(-1) | of Be_Ga–Cd_Ga(-2). Brackets mark a point that the curve leaves out, as one charge's electrons are changing their state there or before it, and a dash one that wasn't obtained.", "points": ["-2.94 | -4.25 | 2.588 | 5.329", "-2.14 | -3.09 | 1.392 | 3.536", "-1.39 | -2.01 | 0.597 | 2.141", "-0.68 | -0.98 | 0.142 | 1.095", "0.00 | 0.00 | 0.000 | 0.406", "0.25 | 0.36 | 0.019 | 0.232", "0.50 | 0.72 | 0.077 | 0.105", "0.75 | 1.08 | 0.171 | 0.027", "1.00 | 1.45 | 0.298 | 0.000", "1.58 | 2.28 | (0.695) | 0.149", "2.15 | 3.11 | (1.201) | 0.615", "2.71 | 3.92 | – | 1.417", "3.27 | 4.74 | – | 2.622"]}, "host_crystal": {"primitive_cell_Å": ["3.1839 0.0000 0.0000", "-1.5920 2.7574 0.0000", "0.0000 0.0000 5.1846"], "supercell_matrix": [[3, -1, 1], [-2, -3, 2], [1, -2, -2]], "nearest_image_Å": 12.6, "means_over_directions_in_r²SCAN": {"optical_permittivity": 5.43, "static_permittivity": 9.95, "mean_longitudinal_optical_phonon_meV": 91}, "masses_of_one_band_and_valley_in_HSE06": {"electron": {"density_of_states": 0.2, "harmonic_mean": 0.2}, "hole": {"density_of_states": 1.4, "harmonic_mean": 0.51}}}, "notes_on_the_results": {"notes_with_values_in_HSE06_unless_they_name_another_method": ["In the search for starts this pair at -2 lay above its separated parts at every Fermi level, so there it isn't bound, and would last only while they can't move.", "In HISS the range of the hole's barrier includes an extension from a point at which two orbitals seem to mix, which tends to be too high."]}, "run_times": ["HSE06 relaxation and search for lower electronic states in our DFT code, 3 runs (156 atoms): 21 to 29 s each on one H100.", "HSE06 in our DFT code: both charges' relaxations, the points of both curves, and the searches for lower electronic states (156 atoms): 190 s on one H100.", "HSE06 relaxation of the perfect supercell, and band edges in the primitive cell, in our DFT code (156 atoms): 19 s on one H200.", "HSE06 electron–phonon couplings with the band edges in our DFT code (156 atoms): 128 s on one H100.", "DD-r²SCAN in our DFT code: both charges' relaxations, the points of both curves, and the searches for lower electronic states (156 atoms): 256 s on one H100.", "DD-r²SCAN relaxation of the perfect supercell, and band edges in the primitive cell, in our DFT code (156 atoms): 17 s on one H200.", "HISS in our DFT code: both charges' relaxations, the points of both curves, and the searches for lower electronic states (156 atoms): 217 s on one H100.", "HISS relaxation of the perfect supercell, and band edges in the primitive cell, in our DFT code (156 atoms): 28 s on one H200.", "r²SCAN in our DFT code: both charges' relaxations, the points of both curves, and the searches for lower electronic states (156 atoms): 788 s on 32 vCPUs (AMD EPYC 9755).", "r²SCAN relaxation of the perfect supercell, and band edges in the primitive cell, in our DFT code (156 atoms): 12 s on one H200."]}